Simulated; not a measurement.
{"material": "amorphous SiO₂/largely crystalline HfO₂ with an oxide layer of 50% Ce and 50% In", "family": "dipole layers between amorphous silica and largely crystalline hafnia", "design": {"dopant": "Ce", "codopant": "In", "share": 50}, "added_cations_1e14_per_cm2": {"Ce": 3.63, "In": 3.63}, "method": "Learned potentials made this structure. NEP89 quenched the two films, and PET-MAD relaxed them, and then, with every mass set to 25 u, melted the middle of the stack at 5000 K, held it at 3200 K for 4.5 ps, cooled it to 1400 K in 9 ps and then to 100 K, and relaxed it. r²SCAN at 500 eV (PAW, Γ point, dipole correction) then relaxed it for up to 12 steps, towards 0.12 eV/Å. Atoms tagged 0 stayed where the potentials put them, and those tagged 2 moved as one body. The undoped stacks' and crystalline oxides' values were calculated beforehand in the DFT code, with the same PAW files. A threshold shift is the vacuum step of a blank, which is the same stack with a layer of HfO₂, less this stack's.", "check_against_measurements": "This method missed its check: for six elements, differences between mean shifts were 0.32 V off, where 0.25 was allowed and predicting no change gives 0.44. That supports a large change's direction, and not its size. The other quantities are unchecked. No measured shift was compared for Ce. No measured shift was compared for In.", "limits": "There is no silicon channel, gate metal or fixed charge, and the layer was put at the interface by hand. The potentials have no explicit long-range electrostatics. PET-MAD's energies favour large dipoles more than r²SCAN's do, so it probably exaggerates differences between layers. The slab's free faces can set its gap. The melt's height is fixed by an assumed volume for each oxide, which the added thickness mostly repeats.", "note": "This is one small glass. Its step scatters from glass to glass by 0.6 to 1.2 V, depending on the layer, so only the mean of many is a prediction. A state's shares are as the DFT code divides it among the atoms, and another division would give other shares.", "zero_of_the_shifts": "The blank only adds HfO₂ to HfO₂, which should shift nothing, yet its vacuum step lies 0.26 ± 0.05 V from that of the stack with no layer, for an unknown cause. So the zero of these shifts is unsure by about that much, and those from the blank were mostly more negative than the measured ones.", "threshold_shift_of_all_cells_V": {"mean": -0.339, "standard_error": 0.061, "cells": 121, "mean_from_the_stack_with_no_layer": -0.083}, "r2SCAN": {"vacuum_step_hafnia_less_silica_eV": -1.636, "slab_gap_eV": 0.97, "highest_filled_state_shares": {"Si": 0.01, "O": 0.77, "Hf": 0.0, "In": 0.02, "Ce": 0.21}, "lowest_empty_state_shares": {"Si": 0.0, "O": 0.05, "Hf": 0.0, "In": 0.0, "Ce": 0.95}, "threshold_shift_V": 0.109, "largest_force_left_eV_per_angstrom": 0.362, "dopants": {"Ce": {"effective_coordination_number": 4.65, "oxygen_bond_angstrom": 2.219, "share_of_its_oxygens_on_Si": 0.45, "share_of_its_oxygens_on_Hf": 0.36}, "In": {"effective_coordination_number": 4.49, "oxygen_bond_angstrom": 2.125, "share_of_its_oxygens_on_Si": 0.47, "share_of_its_oxygens_on_Hf": 0.27}}, "Si_O_Si_bridges": 41, "oxygens_on_one_Si": 14, "O_O_bonds": 0}, "structure_from_the_learned_potentials": {"cell_angstrom": [10.5, 10.5, 29.0], "elements": "Si Si O O Si O Si O Si Si O O O O O O Si O O Si O O Si O O O O O Si O O O O Si O O Si Si O O Si O Si Si O O Si Si O O O O O O Si O O O O O O O Si O O Si O Si Si O O Si O O O Hf Hf O Hf Hf O Hf Hf O O O O O O Hf O O O O O O O O O Hf Hf O O O Hf Hf O O O Hf O O O O Hf O Hf O O Hf Hf O Hf Hf Hf Hf O O O O O Hf O Hf O O O O O Hf O O O Hf In Ce O O O Ce Ce O O O In O O In O O O O Ce O In O", "tags": "1010111100011110001000011011000000011001111000111010100111000110000100011122122211121221221112212221211211121222212111221211212111222211212111221111111111111111111111", "positions_angstrom": [[8.544, 3.564, 13.313], [3.743, 7.962, 6.077], [9.467, 7.314, 15.09], [6.683, 7.696, 7.972], [8.635, 3.775, 16.191], [1.236, 7.728, 9.458], [5.219, 1.665, 11.82], [2.714, 5.626, 9.121], [7.82, 4.75, 7.13], [2.595, 2.684, 7.406], [5.491, 1.182, 6.243], [10.093, 3.362, 12.828], [3.714, 5.512, 12.568], [4.496, 2.983, 12.51], [6.205, 9.855, 10.362], [7.615, 5.301, 8.648], [2.109, 6.927, 8.386], [10.08, 1.79, 8.243], [6.464, 6.475, 10.525], [6.416, 6.373, 8.856], [4.412, 10.348, 8.205], [3.906, 3.559, 7.725], [4.159, 0.345, 6.669], [6.773, 1.874, 11.385], [0.595, 7.749, 12.486], [9.396, 4.462, 6.966], [6.416, 6.528, 13.15], [4.387, 1.208, 10.494], [6.806, 7.455, 6.36], [1.114, 6.364, 7.254], [6.284, 1.548, 8.74], [2.072, 2.208, 8.842], [2.573, 7.153, 5.225], [4.028, 4.717, 8.846], [5.128, 5.672, 8.193], [0.055, 1.389, 10.711], [0.078, 8.817, 9.161], [6.64, 1.864, 7.174], [7.368, 5.939, 6.104], [2.013, 3.716, 11.779], [1.225, 4.167, 15.922], [7.807, 4.501, 12.151], [9.685, 8.293, 12.025], [9.496, 8.738, 6.432], [3.752, 9.564, 5.777], [1.523, 3.654, 6.733], [1.199, 3.239, 13.129], [0.75, 1.294, 9.259], [4.334, 4.148, 10.314], [0.493, 5.216, 5.037], [7.698, 2.459, 16.434], [6.892, 3.44, 6.897], [8.11, 1.987, 13.55], [9.544, 8.254, 7.993], [1.056, 6.641, 5.662], [9.666, 8.958, 10.488], [0.894, 10.195, 8.885], [5.023, 0.587, 13.006], [3.296, 7.754, 7.641], [2.926, 1.389, 6.516], [8.011, 1.134, 6.777], [10.23, 3.513, 16.094], [3.589, 4.128, 11.758], [10.473, 7.84, 5.48], [5.292, 7.533, 5.744], [9.605, 1.288, 6.749], [10.063, 10.273, 6.367], [5.347, 0.388, 9.445], [0.107, 3.94, 6.029], [7.954, 8.522, 5.89], [10.096, 2.412, 5.64], [7.348, 6.054, 11.882], [3.174, 2.684, 19.716], [8.318, 5.9, 19.795], [1.785, 4.231, 22.146], [8.505, 0.73, 23.528], [6.89, 2.426, 18.407], [4.503, 7.736, 21.953], [3.258, 0.732, 23.538], [5.919, 2.482, 22.427], [0.975, 9.405, 16.578], [1.637, 9.543, 18.508], [1.582, 2.329, 18.502], [9.756, 4.234, 21.942], [5.774, 4.229, 18.269], [9.754, 0.733, 21.946], [4.554, 2.486, 23.904], [5.594, 9.495, 20.25], [4.504, 0.736, 21.95], [0.672, 5.982, 22.428], [0.67, 4.219, 18.564], [5.323, 0.987, 15.676], [0.375, 2.421, 20.33], [9.753, 7.733, 21.943], [1.784, 7.734, 22.148], [6.668, 9.239, 13.985], [9.802, 2.485, 23.902], [7.362, 9.483, 23.952], [7.361, 5.978, 23.957], [9.758, 8.523, 16.541], [5.919, 9.482, 22.43], [6.376, 6.309, 16.097], [1.558, 5.613, 16.554], [2.111, 2.482, 23.963], [9.383, 7.674, 19.865], [9.486, 0.724, 19.86], [4.514, 3.892, 15.118], [2.112, 9.483, 23.962], [0.283, 0.785, 18.352], [3.256, 7.732, 23.54], [7.034, 0.732, 22.136], [4.504, 4.24, 21.952], [1.784, 0.732, 22.15], [1.87, 1.893, 13.694], [0.671, 2.482, 22.431], [5.688, 2.485, 20.305], [6.845, 6.046, 18.175], [5.654, 6.009, 20.264], [9.803, 9.478, 23.902], [8.508, 7.729, 23.529], [9.623, 4.293, 19.849], [7.36, 2.48, 23.951], [4.214, 0.742, 19.811], [4.219, 7.745, 19.8], [0.67, 9.482, 22.431], [1.556, 6.145, 18.476], [7.034, 4.232, 22.137], [5.552, 0.9, 18.318], [0.168, 7.688, 18.286], [2.836, 0.677, 18.226], [7.03, 7.73, 22.144], [3.256, 4.232, 23.539], [9.803, 5.98, 23.899], [8.507, 4.23, 23.527], [0.384, 6.083, 20.3], [8.133, 9.693, 16.212], [4.554, 5.983, 23.914], [3.13, 9.511, 20.08], [2.111, 5.983, 23.959], [4.53, 4.244, 19.89], [2.754, 7.806, 18.322], [8.208, 7.695, 17.971], [4.556, 9.485, 23.908], [5.917, 5.98, 22.435], [4.833, 5.81, 14.619], [5.256, 8.859, 12.405], [3.974, 7.632, 14.159], [8.357, 4.656, 17.534], [0.384, 9.486, 20.232], [8.591, 0.766, 11.439], [6.854, 9.523, 18.328], [2.161, 2.996, 16.614], [8.374, 2.731, 19.762], [3.172, 5.719, 19.618], [7.48, 7.508, 14.799], [1.492, 4.358, 14.316], [8.623, 7.05, 11.965], [7.224, 0.651, 14.977], [8.086, 0.751, 18.395], [8.36, 9.4, 20.034], [5.544, 7.678, 18.29], [9.086, 9.617, 12.766], [3.784, 2.009, 14.895], [3.57, 8.451, 11.489], [2.471, 7.224, 12.793], [8.281, 4.379, 14.702]]}, "structure_after_r2SCAN": {"cell_angstrom": [10.5, 10.5, 29.0], "elements": "Si Si O O Si O Si O Si Si O O O O O O Si O O Si O O Si O O O O O Si O O O O Si O O Si Si O O Si O Si Si O O Si Si O O O O O O Si O O O O O O O Si O O Si O Si Si O O Si O O O Hf Hf O Hf Hf O Hf Hf O O O O O O Hf O O O O O O O O O Hf Hf O O O Hf Hf O O O Hf O O O O Hf O Hf O O Hf Hf O Hf Hf Hf Hf O O O O O Hf O Hf O O O O O Hf O O O Hf In Ce O O O Ce Ce O O O In O O In O O O O Ce O In O", "tags": "1010111100011110001000011011000000011001111000111010100111000110000100011122122211121221221112212221211211121222212111221211212111222211212111221111111111111111111111", "positions_angstrom": [[8.654, 4.05, 13.08], [3.743, 7.962, 6.077], [9.584, 7.912, 15.035], [6.683, 7.696, 7.972], [8.733, 4.536, 15.915], [1.235, 7.752, 9.435], [4.901, 1.66, 11.927], [2.718, 5.625, 9.126], [7.82, 4.75, 7.13], [2.595, 2.684, 7.406], [5.491, 1.182, 6.243], [10.202, 4.182, 12.63], [4.148, 5.717, 12.506], [4.373, 3.084, 12.537], [6.234, 9.945, 10.371], [7.615, 5.301, 8.648], [2.109, 6.927, 8.386], [10.08, 1.79, 8.243], [6.446, 6.657, 10.468], [6.416, 6.373, 8.856], [4.412, 10.348, 8.205], [3.906, 3.559, 7.725], [4.159, 0.345, 6.669], [6.523, 1.706, 11.818], [0.751, 7.785, 12.403], [9.396, 4.462, 6.966], [6.611, 7.056, 13.045], [4.334, 1.232, 10.464], [6.806, 7.455, 6.36], [1.114, 6.364, 7.254], [6.284, 1.548, 8.74], [2.072, 2.208, 8.842], [2.573, 7.153, 5.225], [4.028, 4.717, 8.846], [5.128, 5.672, 8.193], [-0.122, 1.386, 10.702], [0.1, 8.853, 9.13], [6.64, 1.864, 7.174], [7.368, 5.939, 6.104], [2.132, 4.273, 11.686], [1.342, 5.079, 15.686], [7.644, 4.731, 11.966], [9.854, 8.293, 11.932], [9.496, 8.738, 6.432], [3.752, 9.564, 5.777], [1.523, 3.654, 6.733], [1.252, 3.976, 13.028], [0.709, 1.319, 9.296], [4.473, 4.181, 10.287], [0.493, 5.216, 5.037], [7.827, 3.197, 16.176], [6.892, 3.44, 6.897], [8.461, 2.444, 13.334], [9.544, 8.254, 7.993], [1.056, 6.641, 5.662], [9.708, 9.054, 10.462], [0.919, 10.232, 8.889], [4.302, 0.644, 13.018], [3.296, 7.754, 7.641], [2.926, 1.389, 6.516], [8.011, 1.134, 6.777], [10.344, 4.437, 15.791], [3.764, 4.367, 11.731], [10.473, 7.84, 5.48], [5.292, 7.533, 5.744], [9.605, 1.288, 6.749], [10.063, 10.273, 6.367], [5.327, 0.424, 9.44], [0.107, 3.94, 6.029], [7.954, 8.522, 5.89], [10.096, 2.412, 5.64], [7.376, 6.332, 11.774], [3.319, 3.584, 19.452], [8.468, 6.775, 19.512], [1.907, 5.149, 21.879], [8.627, 1.648, 23.261], [7.051, 3.34, 18.169], [4.625, 8.654, 21.685], [3.38, 1.65, 23.27], [6.041, 3.4, 22.16], [1.093, 10.263, 16.304], [1.768, 10.459, 18.208], [1.71, 3.248, 18.272], [9.878, 5.152, 21.674], [5.892, 5.129, 18.009], [9.876, 1.651, 21.678], [4.676, 3.404, 23.637], [5.723, 10.402, 19.963], [4.626, 1.654, 21.682], [0.794, 6.9, 22.16], [0.771, 5.128, 18.279], [5.416, 1.454, 15.435], [0.518, 3.34, 20.065], [9.875, 8.652, 21.675], [1.906, 8.652, 21.88], [6.835, 10.038, 13.497], [9.924, 3.403, 23.634], [7.484, 10.401, 23.684], [7.483, 6.896, 23.689], [9.89, 9.312, 16.296], [6.041, 10.4, 22.162], [6.64, 7.112, 15.868], [1.71, 6.522, 16.296], [2.233, 3.401, 23.696], [9.513, 8.576, 19.609], [9.612, 1.611, 19.592], [4.727, 4.284, 15.08], [2.234, 10.401, 23.695], [0.423, 1.701, 18.093], [3.378, 8.651, 23.272], [7.156, 1.65, 21.869], [4.626, 5.158, 21.685], [1.906, 1.651, 21.882], [1.772, 2.692, 13.805], [0.793, 3.4, 22.164], [5.833, 3.403, 20.042], [6.993, 6.929, 17.914], [5.788, 6.917, 20.006], [9.925, 10.397, 23.635], [8.63, 8.647, 23.261], [9.756, 5.179, 19.592], [7.482, 3.398, 23.683], [4.358, 1.667, 19.526], [4.36, 8.661, 19.525], [0.792, 10.4, 22.163], [1.699, 7.05, 18.227], [7.156, 5.15, 21.87], [5.69, 1.837, 18.046], [0.309, 8.572, 18.04], [2.979, 1.604, 17.878], [7.152, 8.648, 21.877], [3.378, 5.15, 23.271], [9.925, 6.898, 23.632], [8.629, 5.148, 23.259], [0.522, 6.98, 20.037], [8.228, 10.422, 15.894], [4.676, 6.901, 23.646], [3.267, 10.452, 19.774], [2.233, 6.901, 23.691], [4.666, 5.158, 19.628], [2.888, 8.712, 18.07], [8.346, 8.581, 17.744], [4.678, 10.403, 23.641], [6.039, 6.898, 22.168], [5.215, 6.169, 14.547], [5.016, 9.09, 12.39], [4.041, 7.852, 14.144], [8.425, 5.369, 17.291], [0.514, 10.388, 19.96], [8.375, 0.642, 11.568], [6.974, 10.416, 18.032], [2.252, 3.913, 16.394], [8.52, 3.6, 19.542], [3.309, 6.619, 19.352], [7.674, 8.381, 14.47], [1.641, 5.27, 14.056], [8.816, 7.055, 11.762], [7.31, 1.423, 14.76], [8.224, 1.636, 18.129], [8.484, 10.297, 19.754], [5.684, 8.556, 18.02], [9.197, 9.528, 12.78], [3.73, 2.485, 14.952], [3.483, 8.415, 11.425], [2.556, 7.129, 12.863], [8.282, 4.964, 14.401]]}, "run_times": ["melt and quench of 2 cells with the learned potential PET-MAD, 64 runs (166 atoms): 2,064 to 6,425 s each on 4 vCPUs (AMD EPYC, Intel Xeon).", "r²SCAN relaxation, 127 runs (166 atoms): 439 to 4,465 s each on 16 vCPUs (AMD EPYC, Intel Xeon).", "HSE06 single point, 4 runs (166 atoms): 802 to 1,595 s each on 16 vCPUs (AMD EPYC, Intel Xeon).", "r²SCAN relaxation, with no result as it passed its time limit: 21,604 s on 16 vCPUs (AMD EPYC)."]}